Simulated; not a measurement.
{"formula": "Th5Bi3", "space_group": "P6_3/mcm", "property": "plasma frequency and Fermi velocity", "method": {"name": "r²SCAN+rVV10", "program": "The DFT code and BoltzTraP2 26.3.1", "known_error": "In our tests on 28 metals, its plasma frequencies missed the measured ones by 13% in the median and were mostly too high, most of all in the magnets Fe and FeSn, at 1.7 and 2.6 times the measured."}, "notes": ["BoltzTraP2 interpolated the bands from 1575 irreducible k-points. The sums over the Fermi surface are at 300 K, without spin–orbit coupling. The plasma frequency is Drude's, unscreened. All electrons are taken to have one mean free path λ, which isn't calculated. Correlations that make electrons heavier are left out.", "These are the figures of the magnetic order that is given, and can change much with that order."], "caution": "The crystal's structure or ground state is in some doubt; see the notes after the results.", "values": {"plasma_frequency_eV": 2.77, "rms_fermi_velocity_1e5_m_per_s": 2.73, "resistivity_times_mean_free_path_1e-16_ohm_m2": 21.1, "lowest_plasma_frequency_eV": 2.14, "highest_plasma_frequency_eV": 3.72, "resistivity_times_mean_free_path_along_best_axis_1e-16_ohm_m2": 13.8, "resistivity_times_mean_free_path_along_worst_axis_1e-16_ohm_m2": 28.6, "spin_polarisation_of_current_percent": -6}, "structure": {"cell": {"a": 9.525, "c": 6.468}, "sites": [["Th", "4d", "1/3", "2/3", 0], ["Th", "6g", 0.2555, 0, 0.25], ["Bi", "6g", 0.6138, 0, 0.25]], "relaxed_in": "r²SCAN+rVV10", "starting_structure": "a calculated one from the Materials Project"}, "ground_state": {"method": "r²SCAN+rVV10", "program": "dft", "energy_above_hull_meV_per_atom": 78, "magnetic_order": "ferromagnetic", "kind_of_order_is_decided_in_this_method": false}, "notes_on_the_results": {"notes": ["The plasma frequency is 2.14 eV in the ab plane and 3.72 along c, with a root mean square of 2.77.", "The resistivity times λ is 28.6 × 10⁻¹⁶ Ω m² in the ab plane and 13.8 along c, with a harmonic mean of 21.1.", "The mean plasma frequency is 1.90 eV for the majority spin and 2.02 eV for the minority spin, which add in squares. In these sums the two spins have 0.81 and 0.44 states per eV and atom, with root-mean-square velocities of 2.33 and 3.35 × 10⁵ m/s. With one relaxation time, the current's spin polarisation is 6%, in favour of the minority spin.", "The remaining notes are on the crystal's structure and ground state.", "The magnetic order is undecided, since the lowest states are too close to rank with confidence. DFT often gives a metal weak moments that the real one lacks, so this one's may not be real.", "Spin–orbit coupling takes the ground state's largest spin moment from 0.12 to 0.07 μB."]}, "run_times": {"this_property": ["r²SCAN+rVV10 single point with band energies, 14 runs (16 atoms, 216 k-points, spin-polarised): from 58 s (bands at 20 k-points) to 4.6 min (bands at 525 k-points) on 16 vCPUs (AMD EPYC), summing to 37 min.", "BoltzTraP2, band interpolation and Boltzmann transport, 6 runs (16 atoms): from 5 s (24 bands, 48 irreducible k-points) to 33 s (24 bands, 1,575 irreducible k-points) on 4 vCPUs, summing to 70 s.", "Together these used 9.9 vCPU-hours."]}}